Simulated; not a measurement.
{"formula": "LiRuCl2F4", "space_group": "P-42_1m", "property": "magnetic ground state among collinear orders", "method": {"name": "r²SCAN+rVV10", "program": "dft", "known_error": "On insulators without a U in our tests, it told rightly whether a magnet has a net moment or is an antiferromagnet in 124 of 135, missed measured ordered moments by 0.4 μB on average, and gave an order to 9 of 22 that really have none. Its competing phases and elements may have used any of our builds. Put on one zero, their energies agreed within 0.13 meV per atom in nine of ten, but about one magnetic run in fifty ended in another state."}, "notes": ["The moments are spins alone, and a site's is that within a sphere whose radius is about 0.4 of its atom's shortest bond. That holds only a third to three quarters of a 4d or 5d ion's spin.", "A label such as F1 counts that element's sites, in the structure's order.", "Without a U, the gap in r²SCAN+rVV10 of a compound with moments on an open d shell can be several times too narrow."], "caution": "Some of these results are doubtful; see the notes after them.", "values": {"magnetic_order": "antiferromagnetic", "kind_of_order_is_decided_in_this_method": true, "net_moment_μB_per_formula_unit": 0.0, "site_moments_μB": {"Ru": [1.47, -1.47], "Cl": [0.16, -0.16], "F1": [0.06, -0.06], "F2": [0.1, -0.1]}, "list_of_orders": [{"order": "the ground state's order (spins opposed in all of the Ru–Ru pairs at 4.85 Å, half at 5.62 Å and half at 6.60 Å)", "energy_meV_per_magnetic_atom": -35}, {"order": "spins opposed in half of the Ru–Ru pairs at 4.85 Å, half at 5.62 Å and half at 6.60 Å", "energy_meV_per_magnetic_atom": -18.4}, {"order": "spins opposed in none of the Ru–Ru pairs at 4.85 Å, all at 5.62 Å and none at 6.60 Å", "energy_meV_per_magnetic_atom": -0.1}, {"order": "parallel spins", "energy_meV_per_magnetic_atom": 0}]}, "structure": {"cell": {"a": 4.833, "c": 10.116}, "sites": [["Li", "2c", 0, 0.5, 0.0811], ["Ru", "2c", 0, 0.5, 0.7795], ["Cl", "4e", 0.2315, 0.7315, 0.6272], ["F", "4e", 0.1896, 0.6896, 0.9234], ["F", "4e", 0.225, 0.725, 0.2051]], "relaxed_in": "r²SCAN+rVV10", "starting_structure": "a calculated one, made by putting other elements into a structure from the Materials Project or the Crystallography Open Database and relaxing it with the learned potential PET-OMat"}, "ground_state": {"method": "r²SCAN+rVV10", "program": "dft", "energy_above_hull_meV_per_atom": 1}, "notes_on_the_results": {"notes": ["By their coarse meshes of k-points, the list's energies can be several meV off.", "Spins are opposed in all of the Ru–Ru pairs at 4.83 Å and in half at 5.62 Å. The spins form alternating (110) layers, 3.4 Å apart.", "This is the lowest state found from seven collinear starts. The list's distances and energies, per Ru, are from rougher runs with fewer k-points, on the structure relaxed from parallel spins. With the two compared states relaxed and with the full k-points, this state lies 36 meV per Ru below parallel spins. The list leaves out further states, from +4.1 up.", "The ground state leaves out spin–orbit coupling, which is strong on Ru, and can change or remove the moments, and with them the order and any gap."]}}